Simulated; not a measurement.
{"formula": "AgInSe2", "space_group": "I-42d", "property": "relaxed structure and ground state", "method": {"name": "r²SCAN+D4", "program": "dft", "in_general": "The crystal is relaxed with density functional theory in a plane-wave PAW code, using r²SCAN+D4, with spin. That is r²SCAN, a meta-GGA functional, with the D4 correction for dispersion forces. DFT starts from a learned potential's guess (PET-MAD or PET-OMat) where that lies near the starting structure, and from the starting structure too where the guess goes far. A few collinear magnetic orders are tried wherever a moment survives, and the relaxation keeps the starting symmetry unless such an order lowers it. All this is at 0 K, for perfectly ordered crystals, without zero-point energy, spin–orbit coupling or a Hubbard U. D4 adds an attraction between pairs of atoms, whose strength goes by their elements, their numbers of neighbours and their estimated charges, and a term for triples. For many elements the pairs' strength can change abruptly with the number of neighbours, which put steps of up to 40 meV per atom in the energies of their measured crystals as we scaled the cells. Such steps turned up with Be, Na, Mg, K, Ca, Cr, Mn, Fe, Co, Ni, Rb, Sr, Tc, Ru, Pd, In, Sn, Cs, Ba, Eu, Re, Os, Tl and Pb, though seldom with some of them. Smaller ones, of up to about 7 meV per atom, also turned up with some of the other elements, most often Mo and W."}, "notes": ["The dispersion term of r²SCAN+D4 can change abruptly with an atom's number of neighbours. As we scaled measured crystals' cells, this put steps of up to 8 meV per atom in the energies of some with In. We didn't check this crystal or its elements' references for such a step. One could make its cell and energy wrong."], "values": {"volume_Å3_per_atom": 27.74, "density_g_per_cm3": 5.7, "formation_energy_eV_per_atom": -0.519, "band_gap_eV": 0.41, "least_direct_gap_eV": 0.41, "magnetic_order": "none"}, "structure": {"cell": {"a": 6.131, "c": 11.807}, "sites": [["Ag", "4a", 0, 0, 0], ["In", "4b", 0, 0, 0.5], ["Se", "8d", 0.2562, 0.25, 0.125]], "relaxed_in": "r²SCAN+D4", "starting_structure": "a measured one from the Crystallography Open Database", "before_relaxation": {"space_group": "I-42d", "cell": {"a": 6.104, "c": 11.712}, "sites": [["Ag", "4a", 0, 0, 0], ["In", "4b", 0, 0, 0.5], ["Se", "8d", 0.2585, 0.25, 0.125]]}}, "measured": ["Measured at an unlisted temperature: a = 6.104 Å and c = 11.712 Å (Japanese Journal of Applied Physics 19, 85, 1980; COD 1509409). The relaxed volume is 1.7% larger. In the measured cell, the relaxed fractional coordinates put every atom within 0.02 Å of its measured place."], "notes_on_the_results": {"notes": ["Relaxed AgInSe₂: space group I-42d, 8 atoms in the primitive cell, 27.74 Å³ per atom, 5.70 g/cm³", "Neighbours: Ag has 4 Se at 2.64 Å [AgSe₄ tetrahedron]. In has 4 Se at 2.60 Å [InSe₄ tetrahedron]. Se has 2 In at 2.60 Å and 2 Ag at 2.64 Å.", "Formation energy: −0.519 eV per atom, from fcc Ag (space group Fm-3m), fcc In (space group Fm-3m, not its usual form) and trigonal Se (space group P3_121).", "Magnetism: no moments survive from a start with parallel spins.", "Band gap (r²SCAN+D4): 0.41 eV, direct, at Γ."]}, "run_times": {"this_calculation": ["r²SCAN+D4 single point, 3 runs (8 atoms): from 19 s (6×6×6 k-mesh) to 35 s (75 k-points, spin-polarised) on 4 vCPUs (Intel Xeon), summing to 73 s.", "r²SCAN+D4 relaxation (8 atoms, 75 k-points, 5 steps): 50 s on 4 vCPUs (Intel Xeon).", "r²SCAN+D4 single point with band energies, 2 runs (8 atoms, 5×5×5 k-mesh): 16 s (bands at 3 k-points) and 42 s (bands at 70 k-points) on 4 vCPUs (Intel Xeon).", "Together these used 12 vCPU-minutes."]}}